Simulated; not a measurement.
{"series": "Ions by the loss of CO from MCpH(CO)2, in the gas", "what_changes": "the central atom, M", "about": "These values are gathered from the members' own records, and the series may have further members that aren't given here. A pair of members is compared in the methods that have both. The methods disagree on it if two put it in opposite orders, each by more than any stated margin, and it's otherwise too close to tell if one is within that margin. Signs are counted likewise. A percentage is null where the mean size is within the margin. Agreement between methods doesn't show that they're right.", "quantities": [{"quantity": "the threshold at 0 K of dissociative ionisation, in eV", "methods_and_checks": ["A threshold is the least energy that an electron has to bring for the parts at rest, with no barrier or resonance calculated, and a negative one means that the step gives out energy. Single points in PySCF, in a triple-zeta basis with diffuse functions (quadruple zeta for CCSD(T)), on ωB97X-D3(BJ) structures, with a shared spin–orbit shift and, unless the value is vertical, zero-point energy. A member may never have been made. Each ion has the lowest form that any start reached. Other isomers weren't searched for, and may lie lower. The check that follows covers only the members that are marked as within it. On 16 measured thresholds of dissociative ionisation (of halomethanes, three hydrides and three carbonyls), ωB97M-V is off by a mean of 0.25 eV (2.1%), which passes the limit of 3% that was set beforehand, as do its trends."], "members": [{"member": "e⁻ + MoCpH(CO)2 → MoCpH(CO)⁺ + CO + 2 e⁻", "note": "ωB97M-V lies 0.36 eV outside the other functionals' range for this value, so the main value is unsure. In smaller compounds of transition metals where it did so, CCSD(T) usually lay towards the others. The triplet of MoCpH(CO)2 lies too close to its singlet to be sure of its spin.", "ωB97M-V": 8.57, "PBE0-D3(BJ)": 8.93, "r²SCAN-D4": 9.09, "B2GP-PLYP-D3(BJ)": 8.98}, {"member": "e⁻ + FeCpH(CO)2 → FeCpH(CO)⁺ (rearranged) + CO + 2 e⁻", "note": "FeCpH(CO)⁺ has 1 stretched or broken Fe–H bond (2.53 Å) and 1 new C–H contact at a bonding distance (1.11 Å). So this value isn't comparable with an intact ion's.", "ωB97M-V": 8.38, "PBE0-D3(BJ)": 8.58, "r²SCAN-D4": 9.63, "B2GP-PLYP-D3(BJ)": 9.61}, {"member": "e⁻ + RuCpH(CO)2 → RuCpH(CO)⁺ + CO + 2 e⁻", "note": "ωB97M-V lies 0.30 eV outside the other functionals' range for this value, so the main value is unsure. In smaller compounds of transition metals where it did so, CCSD(T) usually lay towards the others.", "ωB97M-V": 9.55, "PBE0-D3(BJ)": 9.85, "r²SCAN-D4": 10.0, "B2GP-PLYP-D3(BJ)": 10.03}], "agreement": {"margin": 0.05, "all methods": {"on_each_member's_sign": {"agree": 3, "disagree": 0}, "on_each_pair's_order": {"agree": 2, "disagree": 1}}, "PBE0-D3(BJ) against ωB97M-V": {"on_each_member's_sign": {"agree": 3, "disagree": 0}, "on_each_pair's_order": {"agree": 3, "disagree": 0}, "mean_difference": 0.287, "mean_absolute_difference_as_percent_of_the_mean_size": 3.2, "mean_absolute_difference_in_changes_between_members_as_percent_of_their_mean_size": 13.7}, "r²SCAN-D4 against ωB97M-V": {"on_each_member's_sign": {"agree": 3, "disagree": 0}, "on_each_pair's_order": {"agree": 2, "disagree": 1}, "mean_difference": 0.74, "mean_absolute_difference_as_percent_of_the_mean_size": 8.4, "mean_absolute_difference_in_changes_between_members_as_percent_of_their_mean_size": 68.4}, "B2GP-PLYP-D3(BJ) against ωB97M-V": {"on_each_member's_sign": {"agree": 3, "disagree": 0}, "on_each_pair's_order": {"agree": 2, "disagree": 1}, "mean_difference": 0.707, "mean_absolute_difference_as_percent_of_the_mean_size": 8.0, "mean_absolute_difference_in_changes_between_members_as_percent_of_their_mean_size": 70.1}}}, {"quantity": "the threshold at 0 K of dissociative attachment, with the electron on what remains, in eV", "methods_and_checks": ["A threshold is the least energy that an electron has to bring for the parts at rest, with no barrier or resonance calculated, and a negative one means that the step gives out energy. Single points in PySCF, in a triple-zeta basis with diffuse functions (quadruple zeta for CCSD(T)), on ωB97X-D3(BJ) structures, with a shared spin–orbit shift and, unless the value is vertical, zero-point energy. A member may never have been made. Each ion has the lowest form that any start reached. Other isomers weren't searched for, and may lie lower. Thresholds of attachment aren't checked against measurements."], "members": [{"member": "e⁻ + MoCpH(CO)2 → MoCpH(CO)⁻ + CO", "note": "The triplet of MoCpH(CO)2 lies too close to its singlet to be sure of its spin. The quartet of MoCpH(CO)⁻ lies too close to its doublet to be sure of its spin. Its own record has more doubts.", "PBE0-D3(BJ)": 0.89, "r²SCAN-D4": 0.94, "B2GP-PLYP-D3(BJ)": 0.8}, {"member": "e⁻ + FeCpH(CO)2 → FeCpH(CO)⁻ + CO", "note": "In the reference determinant of B2GP-PLYP-D3(BJ), FeCpH(CO)⁻ is a mixture of spins (⟨S²⟩ is 0.97, against 0.75 for a pure doublet), which makes B2GP-PLYP-D3(BJ) less sure.", "ωB97M-V": 0.49, "PBE0-D3(BJ)": 0.71, "r²SCAN-D4": 0.94, "B2GP-PLYP-D3(BJ)": 1.09}, {"member": "e⁻ + RuCpH(CO)2 → RuCpH(CO)⁻ + CO", "ωB97M-V": 0.9, "PBE0-D3(BJ)": 1.16, "r²SCAN-D4": 1.17, "B2GP-PLYP-D3(BJ)": 1.13}]}]}